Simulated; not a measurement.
{"formula": "MgGaAl", "space_group": "F-43m", "property": "plasma frequency and Fermi velocity", "method": {"name": "r²SCAN", "program": "The DFT code and BoltzTraP2 26.3.1", "known_error": "In our tests on 28 metals, its plasma frequencies missed the measured ones by 13% in the median and were mostly too high, most of all in the magnets Fe and FeSn, at 1.7 and 2.6 times the measured."}, "notes": ["BoltzTraP2 interpolated the bands from 120 irreducible k-points. The sums over the Fermi surface are at 300 K, without spin–orbit coupling. The plasma frequency is Drude's, unscreened. All electrons are taken to have one mean free path λ, which isn't calculated. Correlations that make electrons heavier are left out."], "caution": "The crystal's structure or ground state is in some doubt; see the notes after the results.", "values": {"plasma_frequency_eV": 3.78, "rms_fermi_velocity_1e5_m_per_s": 7.65, "resistivity_times_mean_free_path_1e-16_ohm_m2": 27.5}, "structure": {"cell": {"a": 6.192}, "sites": [["Mg", "4a", 0, 0, 0], ["Ga", "4c", 0.25, 0.25, 0.25], ["Al", "4b", 0.5, 0.5, 0.5]], "relaxed_in": "r²SCAN", "starting_structure": "a calculated one from the Alexandria database"}, "ground_state": {"method": "r²SCAN", "program": "dft", "energy_above_hull_meV_per_atom": 15, "magnetic_order": "none"}, "notes_on_the_results": {"notes": ["On their own k-mesh, these sums have 0.19 states per eV and atom at the Fermi level.", "The remaining notes are on the crystal's structure and ground state.", "The crystal lies 15 meV per atom above another structure of this formula, one from Alexandria in space group Pnma."]}, "run_times": {"this_property": ["r²SCAN single point with band energies, 3 runs (3 atoms, 9×9×9 k-mesh): from 6 s (bands at 56 k-points) to 10 s (bands at 320 k-points) on 4 vCPUs (Intel Xeon), summing to 23 s.", "BoltzTraP2, band interpolation and Boltzmann transport, 2 runs (3 atoms, 5 bands): 5 s (120 irreducible k-points) and 6 s (56 irreducible k-points) on 4 vCPUs (AMD EPYC).", "Together these used 2.3 vCPU-minutes."]}}